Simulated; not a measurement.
{"kind": "the pinning of a ferroelectric domain wall by a point defect", "material": "ZnO", "phase": "wurtzite (P6₃mc), whose non-polar parent has flat hexagonal layers. That phase is assumed, and needn't be the stable one, nor switch in practice", "condition": "on its own relaxed lattice", "wall": "180° wall on (21-30), an IDB* with a kink every 2½ cells, whose step moves those kinks", "defect": "Mg in place of Zn paired with a vacancy of O, neutral", "site": "at (0.333, 0.667, 0) and (0.333, 0.667, −0.5) of the non-polar parent's cell", "method": "Plane-wave PAW DFT at 0 K, with no applied field and no zero-point energy, in our DFT code, whose builds are named with the runs below. The main method is r²SCAN+rVV10, on whose forces the structures were relaxed. The periodic cell has 216 sites and two walls, and is 29 Å long. Its vectors are held at the clean cell's, midway through a step. The defect repeats every 8.5 Å along the wall, one to 89 Å², and every energy is for that area. One wall was put at 8 places, 1.1 Å apart. At each, the defect began on its own site, wherever the switching had carried that, and its diffusion wasn't searched. Deep in a domain the defect lies 8.8 Å or more from either wall. Each time DFT relaxed it, the learned potential PET-MAD then relaxed 11 shaken copies, and DFT tried the lowest other forms that it found, and those from the wall's other places, if any. A wall's stated distance leaves out any slide or lean of under a fifth of a step. At its lowest place, the host's moves and any empty site count from a clean cell whose wall lies only about there, which can shift them by 0.1 Å or more. A climbing elastic band joins each place to the next. It began on the clean wall's path, and on another too where PET-MAD found a lower one from other orders of the moving rows. The values in r²SCAN, PBEsol, LDA and HSE06 are single points on the main method's structures, stretched to each one's own lattice, which tend to agree better than separate relaxations would. Our DFT code's energies are on a shifted 2×2×1 k-mesh, at a cutoff of 540 eV (510 in HSE06). Its search for lower electronic states was on for each of those points. They began as closed shells, and all of the main method's were also tested with spin.", "numerical_checks": "For 55 cases in AlN, GaN and ZnO, a cell of 1.5 or 2 times the area, with longer columns, changed 54 bindings by 0.012 eV on average (7% of their mean size, and 0.15 eV at most, though some under 0.04 eV rose by half or more), and one by 0.22 eV, or 46% (GaN's N vacancy with a charge of +3, which took another form in the wider cell). But the barrier through the defect, less the clean wall's, fell in 46 of the 47 that have one, on average by about 100% of its mean size, and in nine enough to change its sign. For three defects in PbTiO₃, at 2.25 times the area, those two changes were 27% and 87%. For six at HfO₂'s Pbca wall, at twice the area, they were 7% and 104%, and for a charged vacancy the second changed sign. At another of HfO₂'s (010) walls three bindings fell by 8 to 38%, most for a charged vacancy that had held the wall partway through a step. So barriers, and such bindings, hold only for the cell that is named. Other walls of fluorites, and the niobates, hadn't been compared so. In 16 cases VASP's bindings on the same structures differed by 4% on average. Three times as many shaken copies changed none of 15 defects in AlN, HfO₂ and PbTiO₃ by over 1 meV, but shakes can miss a lower form altogether. Only fluorites can have had such starts, and the method says if they did. ", "series": ["The 180° wall on (21-30), an IDB* with a kink every 2½ cells, whose step moves those kinks, in ZnO, on its own relaxed lattice, with a defect at (0.333, 0.667, 0) and (0.333, 0.667, −0.5) of the non-polar parent's cell, in a supercell of 216 sites, changing the defect"], "lab_check": "No measured barrier or binding energy was found, nor any directly measured wall energy, so those are unchecked. The main method met five of six marks on walls' structure and gap, which were set beforehand. At GaN's (10-10) wall one domain's Ga layers lie 7.5 pm along c from the other's N layers, against a measured 8 ± 1 (7% less), and the wall expands by 4.7 pm, against 0 ± 4, which is the miss (1.7% of the planes' spacing; Labat et al., doi:10.1021/acsnano.5b03857). That plane is lower than (11-20), as is seen. The gap there is unchanged within 0.4%, where luminescence suggests a fall of 0.55% (arXiv:1607.04036). That met its mark only barely, so small changes of a gap shouldn't be trusted. In GaN with 31% Sc, the steps between facing columns are 2% larger for the metals, and 15% smaller for N, than those imaged in a film that its authors modelled at that share (arXiv:2312.08645).", "frame": "The wall lies in the xy plane, with the domain A above it and B below, and a step moves it upwards, so that B grows. From the non-polar parent, A's cations are shifted against its anions towards +x, and B's towards −x, and at a 90° wall both towards +z as well. A row is a line of atoms along x.", "meanings": "The binding energy is how far the lowest of the wall's places lies below the defect deep in the domain that it prefers. It's about zero or negative for a defect that repels the wall. The highest climb is the largest rise from any place to a later one as the wall passes, where steps beyond those calculated are taken to have the clean barrier.", "binding_energy_eV": {"r²SCAN+rVV10": 0.097, "r²SCAN": 0.101, "PBEsol": 0.094, "LDA": 0.106, "HSE06": 0.105}, "energy_deep_in_B_less_that_deep_in_A_eV": {"r²SCAN+rVV10": 0.477, "r²SCAN": 0.458, "PBEsol": 0.435, "LDA": 0.458, "HSE06": 0.418}, "clean_wall's_barrier_eV": {"r²SCAN+rVV10": 0.491, "r²SCAN": 0.486, "PBEsol": 0.482, "LDA": 0.524, "HSE06": 0.486}, "barrier_of_the_step_through_the_defect_upwards_and_downwards_eV": {"r²SCAN+rVV10": [0.37, 0.135], "r²SCAN": [0.38, 0.135], "PBEsol": [0.409, 0.148], "LDA": [0.431, 0.16], "HSE06": [0.408, 0.133]}, "highest_climb_to_pass_the_defect_upwards_and_downwards_eV": {"r²SCAN+rVV10": [1.065, 0.588], "r²SCAN": [1.045, 0.587], "PBEsol": [1.011, 0.576], "LDA": [1.088, 0.63], "HSE06": [1.009, 0.591]}, "agreement": "The methods agree on the sign of the defect's binding energy to the wall, and span 11% of the largest value. The methods agree on the sign of the barrier of the step through the defect, as the mean of its two directions, less the clean wall's, and span 15% of the largest value. The methods agree on the sign of the highest climb to pass the defect, in the harder direction, less the clean wall's barrier, and span 9% of the largest value.", "as_the_wall_passes": {"states": ["defect deep in A", "wall 3.5 Å below the pair's middle", "top of band 1", "wall 2.5 Å below the pair's middle", "top of band 2", "wall 1.4 Å below the pair's middle", "top of band 3", "wall 0.3 Å below the pair's middle", "top of band 4", "wall 0.7 Å above the pair's middle", "top of band 5", "wall 1.8 Å above the pair's middle", "top of band 6", "wall 2.8 Å above the pair's middle", "top of band 7", "wall 3.9 Å above the pair's middle", "defect deep in B"], "energies_eV": {"r²SCAN+rVV10": [0.0, -0.001, 0.423, -0.075, 0.431, -0.056, 0.388, -0.097, 0.273, 0.138, 0.719, 0.391, 0.873, 0.422, 0.922, 0.475, 0.477], "r²SCAN": [0.0, 0.0, 0.425, -0.069, 0.424, -0.06, 0.38, -0.101, 0.28, 0.144, 0.701, 0.379, 0.857, 0.409, 0.903, 0.457, 0.458], "PBEsol": [0.0, -0.002, 0.419, -0.065, 0.421, -0.058, 0.383, -0.094, 0.315, 0.167, 0.727, 0.368, 0.839, 0.393, 0.879, 0.432, 0.435], "LDA": [0.0, -0.002, 0.451, -0.073, 0.457, -0.066, 0.413, -0.106, 0.325, 0.165, 0.774, 0.382, 0.893, 0.409, 0.938, 0.455, 0.458], "HSE06": [0.0, 0.004, 0.447, -0.05, 0.42, -0.069, 0.377, -0.105, 0.303, 0.17, 0.701, 0.359, 0.838, 0.383, 0.876, 0.419, 0.418]}}, "in_r²SCAN+rVV10": {"clean_wall_energy_mJ_per_m2": 209, "single_domain": {"lattice_Å": {"a": 3.226, "c": 5.195}, "change_of_polarisation_as_the_wall_passes_by_Berry_phases_µC_per_cm2": 170.3}, "deep_in_A": {"Mg in place of Zn": {"distances_to_the_nearest_counter_ions_Å": [1.95, 1.95, 1.95, 1.95, 3.74], "Bader_charge": 1.73}, "a vacancy of O": {"distances_of_the_nearest_counter_ions_from_the_empty_site_Å": [1.7, 1.73, 1.73, 1.74, 3.24]}, "from_the_first_part_to_the_second_Å": [-3.24, 0.0, 0.0], "furthest_move_of_a_host_atom": "Zn, by 0.27 Å"}, "deep_in_B": {"Mg in place of Zn": {"distances_to_the_nearest_counter_ions_Å": [1.93, 1.93, 1.93, 3.08, 3.74], "Bader_charge": 1.71}, "a vacancy of O": {"distances_of_the_nearest_counter_ions_from_the_empty_site_Å": [1.69, 1.7, 1.71, 2.06, 3.29]}, "from_the_first_part_to_the_second_Å": [-2.06, 0.0, -0.01], "furthest_move_of_a_host_atom": "Zn, by 0.29 Å"}, "at_the_lowest_of_the_wall's_places": {"Mg in place of Zn": {"distances_to_the_nearest_counter_ions_Å": [1.92, 1.94, 1.95, 1.97, 3.74], "Bader_charge": 1.73}, "a vacancy of O": {"distances_of_the_nearest_counter_ions_from_the_empty_site_Å": [1.65, 1.68, 1.75, 1.79, 3.21]}, "from_the_first_part_to_the_second_Å": [-3.21, 0.01, 0.0], "furthest_move_of_a_host_atom": "Zn, by 0.28 Å"}}, "from_the_last_filled_level_to_the_first_empty_one_on_the_k-mesh_deep_in_A_deep_in_B_and_at_the_lowest_place_eV": {"r²SCAN+rVV10": [2.02, 1.94, 1.93], "HSE06": [2.84, 2.71, 2.73], "with_the_walls_and_no_defect": {"r²SCAN+rVV10": 2.1, "HSE06": 3.34}}, "structure_in_r²SCAN+rVV10": {"about": "The atoms within 3.9 Å of the first-named part of the defect at the lowest of the wall's places, in Å from it.", "atoms": ["Mg 0.000 0.000 0.000", "O -0.687 1.760 0.363", "O -0.702 -1.190 1.365", "O -0.073 -0.625 -1.844", "O 1.966 0.003 0.003", "Zn 1.954 -0.624 -1.862", "Zn -2.683 -1.047 1.204", "Zn -2.708 1.548 0.312", "Zn 2.598 1.783 0.373", "Zn -0.033 -0.604 3.128", "Zn -0.078 -3.008 1.082", "Zn 2.624 -1.208 1.378", "Zn -0.036 2.444 2.069", "Zn -0.701 3.053 -1.106", "Zn -0.686 -2.439 -2.164", "Zn -0.683 0.602 -3.221", "Zn -3.194 -0.561 -1.652", "O 1.950 -0.596 3.136", "O 1.961 -3.014 1.071", "O -0.069 2.434 -2.857", "O -0.095 -3.677 -0.773", "O 1.946 2.450 2.087", "O -0.633 1.231 3.504"]}, "run_times": ["r²SCAN+rVV10 relaxation of the unit cell in our DFT code, with starts or steps proposed by the learned potential PET-MAD, and its Berry phases (4 atoms): 22 s on 8 vCPUs (AMD EPYC).", "r²SCAN+rVV10 relaxations and elastic bands of a clean wall in our DFT code, with starts or steps proposed by the learned potential PET-MAD (108 atoms): 1,025 s on 8 vCPUs (AMD EPYC).", "r²SCAN+rVV10 single points in our DFT code, with a search for lower electronic states (108 atoms): 145 s on 8 vCPUs (AMD EPYC).", "r²SCAN+rVV10 relaxations and elastic bands of the clean wall in the defect's cell, in our DFT code, with starts or steps proposed by the learned potential PET-MAD (216 atoms): 2,469 s on 32 vCPUs (AMD EPYC).", "r²SCAN+rVV10 relaxations of the defect with the wall at one place, in our DFT code, with starts or steps proposed by the learned potential PET-MAD, 10 runs (215 atoms): 230 to 657 s each on 16 vCPUs (Intel Xeon).", "r²SCAN+rVV10 relaxations in our DFT code, where the defect's forms at the wall's places differed, from each other's (215 atoms): 2,737 s on 16 vCPUs (Intel Xeon).", "r²SCAN+rVV10 elastic bands of one step of the wall, in our DFT code, with starts or steps proposed by the learned potential PET-MAD, 7 runs (215 atoms): 1,238 to 4,226 s each on 16 vCPUs (AMD EPYC, Intel Xeon).", "r²SCAN+rVV10 single points in our DFT code, with a search for lower electronic states, 2 runs (215 to 216 atoms): 410 to 5,255 s each on 16 vCPUs (AMD EPYC).", "r²SCAN relaxation of the unit cell in our DFT code, with starts or steps proposed by the learned potential PET-MAD, and its Berry phases (4 atoms): 23 s on 8 vCPUs (AMD EPYC).", "r²SCAN single points in our DFT code, with a search for lower electronic states, 2 runs (215 to 216 atoms): 437 to 1,571 s each on 16 vCPUs (AMD EPYC, Intel Xeon).", "PBEsol relaxation of the unit cell in our DFT code, with starts or steps proposed by the learned potential PET-MAD, and its Berry phases (4 atoms): 19 s on 8 vCPUs (AMD EPYC).", "PBEsol single points in our DFT code, with a search for lower electronic states, 2 runs (215 to 216 atoms): 432 to 818 s each on 16 vCPUs (Intel Xeon).", "LDA relaxation of the unit cell in our DFT code, with starts or steps proposed by the learned potential PET-MAD, and its Berry phases (4 atoms): 22 s on 8 vCPUs (AMD EPYC).", "LDA single points in our DFT code, with a search for lower electronic states, 2 runs (215 to 216 atoms): 385 to 1,632 s each on 16 vCPUs (AMD EPYC, Intel Xeon).", "HSE06 relaxation of the unit cell in our DFT code, with starts or steps proposed by the learned potential PET-MAD (4 atoms): 25 s on 8 vCPUs (AMD EPYC).", "HSE06 single points in our DFT code, with a search for lower electronic states (216 atoms): 5,694 s on 32 vCPUs (AMD EPYC).", "HSE06 single points in our DFT code, with a search for lower electronic states (215 atoms): 410 s on one H100."]}